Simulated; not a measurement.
{"formula": "Ca2LaSbO6", "space_group": "P2_1/c", "property": "effective masses", "method": {"name": "r²SCAN without spin–orbit coupling or phonons, as the bare bands' conductivity masses, averaged over each edge's carriers at 300 K", "program": "The DFT code and BoltzTraP2 26.3.1", "known_error": "In our tests against HSE06 with spin–orbit coupling, r²SCAN's mean masses were 8% off for the electrons of 12 semiconductors and 13% off for the holes of nine, which were mostly too light."}, "notes": ["A carrier's mass is the harmonic mean over directions.", "The distance to the next band is the least at one k-point, among the states within 0.1 eV of the edge.", "Coordinates of k are in the reciprocal axes of the conventional cell.", "The remaining notes are on the crystal's structure and ground state.", "A real form can lie above another if it is made at high pressure or temperature. DFT can also misrank two forms, as r²SCAN puts rutile above anatase, and hcp Co above bcc.", "The gap in r²SCAN is typically 20 to 30% too narrow, by our tests."], "structure": {"cell": {"a": 5.67, "b": 5.984, "c": 10.044, "beta": 124.73}, "sites": [["Ca", "4e", 0.2497, 0.0488, 0.737], ["La", "2a", 0, 0, 0], ["Sb", "2d", 0.5, 0, 0.5], ["O", "4e", 0.1551, 0.0756, 0.278], ["O", "4e", 0.2553, 0.6708, 0.046], ["O", "4e", 0.4191, 0.2249, 0.0838]], "relaxed_in": "r²SCAN", "starting_structure": "a calculated one from the Materials Project"}, "values": {"electron_mass_mₑ": 0.92, "electron_masses_by_direction_mₑ": {"at 10° from the normal to the ab plane": 0.75, "along b": 0.92, "at 10° from a": 1.2}, "electron_density_of_states_mass_mₑ": 0.91, "effective_density_of_conduction_states_at_300_K_per_cm3": 2.2e+19, "conduction_bottom_at": "Γ", "distance_to_the_next_conduction_band_eV": 0.21, "hole_mass_mₑ": 2.5, "hole_masses_by_direction_mₑ": {"at 3° from the normal to the ab plane": 1.3, "at 3° from a": 4.5, "along b": 4.8}, "hole_density_of_states_mass_mₑ": 2.8, "effective_density_of_valence_states_at_300_K_per_cm3": 1.2e+20, "valence_top_at": "zone-boundary point k = (0.5, 0, −1)", "distance_to_the_next_valence_band_eV": 0.07}, "ground_state": {"method": "r²SCAN", "program": "dft", "energy_above_hull_meV_per_atom": 64, "magnetic_order": "none"}, "notes_on_the_results": {"notes": ["The remaining notes are on the crystal's structure and ground state.", "The crystal lies 64 meV per atom above another structure of this formula, one from the Materials Project in space group Pc."]}, "run_times": {"this_property": ["r²SCAN single point with band energies, 5 runs (20 atoms, 36 k-points): from 10 s (bands at 63 k-points) to 20 s (bands at 320 k-points) on 16 vCPUs (AMD EPYC), summing to 80 s.", "BoltzTraP2, band interpolation and Boltzmann transport (20 atoms, 6 bands, 575 irreducible k-points): 4 s on 4 vCPUs (Intel Xeon).", "Together these used 22 vCPU-minutes."]}}